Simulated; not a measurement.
{"material": "amorphous Hf₀.₇Ta₀.₃O₁.₃₁N₀.₅₆ on monolayer MoS₂", "family": "amorphous insulators on monolayer channels", "design": {"channel": "MoS2", "host": "Hf", "guest": "Ta", "share": 0.3, "nitrogen": 0.3}, "what": "one periodic stack of amorphous Hf₀.₇Ta₀.₃O₁.₃₁N₀.₅₆ and monolayer MoS₂, with two interfaces", "formula": "Hf28Mo12Ta12H8N24O54S24", "method": "A stack is periodic, with one perfect trigonal prismatic sheet of 12 formula units between the two faces of a film of the insulator. The film was melted and quenched alone by the learned potential PET-MAD, with every mass set to 25 u, and four hydrogens on each face, which extra anions balance (two H₂O in an oxide). Restraints kept it within 21 Å, the anions apart, and each hydrogen on an anion near its face. That potential, with D3's dispersion, laid the sheet on the film and set the stack's height. Then r²SCAN+rVV10 relaxed its atoms for up to about eight steps at Γ, and r²SCAN at one other k-point lined up the sheet and the film's middle by the potentials at their atoms. The insulator's edges are medians over 6 cells of the glass alone, which PET-MAD quenched and r²SCAN relaxed. They are from PBE0 with 1/ε∞ of exact exchange, in one snapshot of PET-MAD's zero-point and 300 K vibrations. The sheet is cut from the 2H crystal, as r²SCAN+rVV10 relaxes that. Its edges are the free sheet's in HSE06, each moved as spin–orbit coupling moves r²SCAN's. The code is our DFT code, but for the crystal, the spin–orbit shifts and the glass's ε∞, which are VASP's.", "check_against_measurements": {"summary": "This method failed its check, against 20 barriers for holes by photoemission on MoS₂ and WS₂ of one or more layers. A change of insulator was 1.31 eV off (root mean square), where 0.5 was allowed and predicting no change gives 1.28. The values were 1.0 eV off, and the worst, one each of TiO₂ and ZnO, 2.5 eV. Three changes of channel on silica were 0.95 eV off, against 0.57. Six conduction edges by internal photoemission were from 0.4 eV too low to 1.4 eV too high. These figures are from before hydrogen was tethered to the anions in the melt. The channel's gap, which the barrier for electrons subtracts, is unchecked, as are the density, the permittivity and the bonds.", "properties": {}}, "caveats": ["The barriers rest on the dipoles of the film's faces, which the potential and the assumed amount of hydrogen set, and the standard errors leave that out. The potential feels no long-range field, and nothing keeps a film unpolarised. So a stack's barriers are for the film's middle, between faces whose own can differ by 2 eV. An insulator that is grown on a sheet may meet it quite differently, and its screening of the sheet's gap isn't included.", "A stack has a gap if r²SCAN gives it over 0.3 eV at its one k-point. The others are averaged in, and the mean is unsound if they are the majority.", "By our own rule, a cell is partly crystallised if its cations' strongest Bragg peak is over half a perfect crystal's. Glassy ones have 0.15 to 0.4 of it, and some lie between.", "The hybrid's gaps of these glasses can miss those of real films by about 2 eV either way. Silica's is 9.9 eV against a measured 8.9 (Afanas'ev and Stesmans, 2000).", "The quick quench leaves defects in some films, such as molecules of water, or silicon with under four anions."], "against_photoemission": "This very pair wasn't compared. In the check's HfO₂ on multilayer MoS₂, the barrier for holes is 0.19 eV above the median of 2 series of measurements (whose values span 0.2 eV). Nitrogen moves the valence edge, and this design may miss by another amount.", "this_stack": {"electron_barrier_ev": 1.18, "hole_barrier_ev": 0.712, "r2scan_gap_at_one_k_point_ev": 2.078}, "mean_of_all_stacks": {"electron_barrier_ev": 1.289, "hole_barrier_ev": 0.604, "percent_with_a_gap": 100.0}, "partly_crystallised": false, "strongest_bragg_peak_of_the_cations": 0.195, "closest_pair_across_without_hydrogen": {"atoms": "S–O", "angstrom": 2.94}, "hydrogens_on_no_anion": 0, "oxygens_with_two_or_more_hydrogens": 0, "quench_ps": 14.1, "structure_from_learned_potential": {"lattice_angstrom": [[11.0, 0.0, 0.0], [-5.5, 9.526, 0.0], [0.0, 0.0, 24.28]], "sites_fractional": [["Mo", 0.192, 0.6784, 0.0551], ["S", 0.86, 0.3463, 0.9909], ["S", 0.8607, 0.3455, 0.1191], ["Mo", 0.3591, 0.0116, 0.0549], ["S", 0.0258, 0.6781, 0.991], ["S", 0.026, 0.6793, 0.1193], ["Mo", 0.1943, 0.1794, 0.0539], ["S", 0.8588, 0.8434, 0.9907], ["S", 0.8604, 0.8459, 0.1192], ["Mo", 0.3589, 0.5108, 0.0555], ["S", 0.0274, 0.1798, 0.99], ["S", 0.0288, 0.1797, 0.1175], ["Mo", 0.525, 0.8441, 0.0552], ["S", 0.1943, 0.5135, 0.991], ["S", 0.1927, 0.5126, 0.1191], ["Mo", 0.5265, 0.3459, 0.0547], ["S", 0.1926, 0.0109, 0.9905], ["S", 0.1926, 0.0126, 0.1185], ["Mo", 0.6939, 0.6778, 0.0557], ["S", 0.3609, 0.3468, 0.9903], ["S", 0.3594, 0.3444, 0.1188], ["Mo", 0.8616, 0.0116, 0.0543], ["S", 0.5267, 0.676, 0.9929], ["S", 0.5264, 0.6787, 0.1196], ["Mo", 0.6937, 0.1801, 0.055], ["S", 0.3585, 0.8447, 0.9912], ["S", 0.3584, 0.845, 0.119], ["Mo", 0.8597, 0.512, 0.0552], ["S", 0.5266, 0.179, 0.9908], ["S", 0.5263, 0.1793, 0.1188], ["Mo", 0.0256, 0.8446, 0.0548], ["S", 0.6937, 0.5122, 0.9912], ["S", 0.6929, 0.5112, 0.1194], ["Mo", 0.0275, 0.3465, 0.0545], ["S", 0.6937, 0.013, 0.9918], ["S", 0.6945, 0.0122, 0.1174], ["Hf", 0.0716, 0.7343, 0.5217], ["Hf", 0.7792, 0.8868, 0.3695], ["Hf", 0.9693, 0.2055, 0.4081], ["O", 0.4331, 0.6202, 0.5098], ["N", 0.4429, 0.0075, 0.4516], ["O", 0.848, 0.7322, 0.4668], ["O", 0.2764, 0.5937, 0.4279], ["O", 0.9156, 0.3602, 0.8096], ["O", 0.9643, 0.8174, 0.5746], ["Ta", 0.5591, 0.0966, 0.5204], ["N", 0.2984, 0.5866, 0.6471], ["O", 0.2845, 0.659, 0.8264], ["O", 0.8085, 0.5668, 0.6484], ["N", 0.5441, 0.4667, 0.5729], ["O", 0.8167, 0.2564, 0.2673], ["Hf", 0.6232, 0.6603, 0.4694], ["Hf", 0.4742, 0.6987, 0.3463], ["O", 0.6345, 0.174, 0.7383], ["O", 0.6079, 0.0974, 0.3317], ["O", 0.7209, 0.8003, 0.5357], ["O", 0.5915, 0.9417, 0.5126], ["O", 0.0334, 0.6368, 0.4406], ["O", 0.0962, 0.6413, 0.7454], ["O", 0.8968, 0.0142, 0.4407], ["O", 0.8041, 0.7523, 0.7379], ["Ta", 0.1715, 0.3839, 0.6506], ["Hf", 0.2998, 0.0959, 0.4551], ["Hf", 0.1135, 0.502, 0.7912], ["N", 0.2619, 0.7578, 0.5226], ["N", 0.9091, 0.0898, 0.3306], ["O", 0.5396, 0.9957, 0.2196], ["N", 0.7608, 0.4521, 0.3998], ["O", 0.5073, 0.7887, 0.5981], ["Hf", 0.8928, 0.6716, 0.3918], ["Hf", 0.4515, 0.1419, 0.7873], ["O", 0.4395, 0.2573, 0.8487], ["O", 0.2489, 0.3952, 0.5684], ["O", 0.6489, 0.3841, 0.3016], ["Hf", 0.9196, 0.7892, 0.6554], ["O", 0.7408, 0.261, 0.5039], ["Ta", 0.5893, 0.4471, 0.6494], ["Hf", 0.7055, 0.9422, 0.5905], ["N", 0.0305, 0.3386, 0.4805], ["Ta", 0.6732, 0.57, 0.7743], ["Ta", 0.1242, 0.8992, 0.3155], ["N", 0.1013, 0.3204, 0.251], ["O", 0.6968, 0.6535, 0.3777], ["N", 0.3228, 0.9307, 0.7981], ["O", 0.2722, 0.1944, 0.7647], ["O", 0.2664, 0.5716, 0.3126], ["O", 0.8616, 0.0475, 0.2186], ["O", 0.9509, 0.8666, 0.3596], ["Hf", 0.1573, 0.6191, 0.3656], ["Ta", 0.2354, 0.1514, 0.6825], ["O", 0.3701, 0.8727, 0.68], ["O", 0.1202, 0.9355, 0.4911], ["O", 0.4726, 0.4674, 0.4408], ["O", 0.3703, 0.8128, 0.3733], ["O", 0.0831, 0.1878, 0.6787], ["Hf", 0.5428, 0.0837, 0.6599], ["Ta", 0.441, 0.8434, 0.8194], ["Hf", 0.3526, 0.2713, 0.5667], ["O", 0.1864, 0.3285, 0.3926], ["N", 0.5872, 0.787, 0.4204], ["Hf", 0.2137, 0.8443, 0.7276], ["N", 0.214, 0.1899, 0.2987], ["Hf", 0.7315, 0.8992, 0.7248], ["N", 0.5299, 0.8282, 0.8864], ["Hf", 0.4522, 0.5866, 0.5943], ["O", 0.7526, 0.5507, 0.8331], ["Hf", 0.3155, 0.7771, 0.6047], ["O", 0.2481, 0.2362, 0.4904], ["O", 0.4397, 0.9979, 0.5861], ["O", 0.4468, 0.4891, 0.3252], ["O", 0.5837, 0.2728, 0.6318], ["Hf", 0.9283, 0.9218, 0.5112], ["O", 0.992, 0.4211, 0.3685], ["N", 0.5903, 0.0842, 0.8402], ["Ta", 0.0151, 0.0975, 0.2669], ["O", 0.4462, 0.191, 0.5184], ["O", 0.3193, 0.9708, 0.295], ["O", 0.8246, 0.8989, 0.6473], ["Hf", 0.2609, 0.4312, 0.4743], ["N", 0.5689, 0.616, 0.671], ["Hf", 0.9066, 0.2588, 0.5519], ["O", 0.3813, 0.0963, 0.7043], ["Ta", 0.7612, 0.1799, 0.7932], ["N", 0.3568, 0.3435, 0.6569], ["O", 0.2146, 0.9627, 0.3882], ["N", 0.0989, 0.7047, 0.6216], ["N", 0.5287, 0.8069, 0.7578], ["Hf", 0.4237, 0.6104, 0.7233], ["Hf", 0.8891, 0.4168, 0.454], ["Hf", 0.3337, 0.3415, 0.8205], ["O", 0.032, 0.9318, 0.2551], ["O", 0.1704, 0.3683, 0.8489], ["Hf", 0.5616, 0.42, 0.3752], ["N", 0.9269, 0.5101, 0.5403], ["O", 0.708, 0.1325, 0.5872], ["O", 0.9099, 0.0777, 0.5541], ["O", 0.796, 0.2161, 0.4088], ["Ta", 0.9479, 0.5229, 0.6165], ["N", 0.6359, 0.846, 0.3067], ["O", 0.2322, 0.0931, 0.6078], ["O", 0.2015, 0.4382, 0.7347], ["Hf", 0.704, 0.039, 0.2638], ["Hf", 0.4179, 0.8009, 0.4626], ["Hf", 0.7733, 0.3062, 0.3372], ["O", 0.6183, 0.409, 0.7306], ["O", 0.093, 0.9217, 0.6984], ["O", 0.6629, 0.9902, 0.67], ["Ta", 0.4279, 0.0315, 0.3637], ["N", 0.4422, 0.2064, 0.3864], ["N", 0.4785, 0.5259, 0.79], ["N", 0.9952, 0.3704, 0.6256], ["Ta", 0.2472, 0.3657, 0.3175], ["N", 0.8258, 0.0614, 0.7756], ["N", 0.049, 0.7041, 0.3278], ["H", 0.0236, 0.3461, 0.252], ["H", 0.4525, 0.9841, 0.2337], ["H", 0.6073, 0.3529, 0.2658], ["H", 0.1526, 0.3575, 0.2143], ["H", 0.6187, 0.9022, 0.9046], ["H", 0.4996, 0.7333, 0.9034], ["H", 0.5823, 0.0995, 0.8812], ["H", 0.1066, 0.3193, 0.8787]]}, "structure_after_r2scan": {"lattice_angstrom": [[11.0, 0.0, 0.0], [-5.5, 9.526, 0.0], [0.0, 0.0, 24.28]], "sites_fractional": [["Mo", 0.2021, 0.6838, 0.0536], ["S", 0.8691, 0.3506, 0.9893], ["S", 0.8696, 0.3503, 0.1184], ["Mo", 0.3692, 0.0168, 0.0539], ["S", 0.0353, 0.6835, 0.9894], ["S", 0.0358, 0.6841, 0.1182], ["Mo", 0.2032, 0.1837, 0.0531], ["S", 0.8684, 0.8491, 0.9895], ["S", 0.8699, 0.851, 0.1185], ["Mo", 0.3685, 0.5162, 0.0543], ["S", 0.0359, 0.1836, 0.9889], ["S", 0.0368, 0.1832, 0.1173], ["Mo", 0.5348, 0.8499, 0.054], ["S", 0.2027, 0.5171, 0.9895], ["S", 0.2017, 0.5168, 0.1182], ["Mo", 0.536, 0.3506, 0.0536], ["S", 0.2027, 0.0164, 0.9892], ["S", 0.2027, 0.0174, 0.118], ["Mo", 0.7031, 0.6835, 0.0547], ["S", 0.3697, 0.3513, 0.989], ["S", 0.3687, 0.3493, 0.1182], ["Mo", 0.8695, 0.0164, 0.0536], ["S", 0.5358, 0.6816, 0.9912], ["S", 0.5354, 0.6836, 0.1189], ["Mo", 0.7025, 0.1845, 0.054], ["S", 0.3688, 0.8505, 0.9894], ["S", 0.3679, 0.8496, 0.1181], ["Mo", 0.8691, 0.5169, 0.0539], ["S", 0.5359, 0.1839, 0.9894], ["S", 0.5357, 0.184, 0.1183], ["Mo", 0.0357, 0.8504, 0.0538], ["S", 0.7028, 0.5176, 0.9896], ["S", 0.7025, 0.5161, 0.1186], ["Mo", 0.0356, 0.3501, 0.0536], ["S", 0.703, 0.0182, 0.9903], ["S", 0.7025, 0.0167, 0.1171], ["Hf", 0.0695, 0.7348, 0.5217], ["Hf", 0.7751, 0.882, 0.372], ["Hf", 0.9619, 0.2048, 0.4083], ["O", 0.4261, 0.6151, 0.5114], ["N", 0.4402, 0.0055, 0.452], ["O", 0.839, 0.7355, 0.4636], ["O", 0.2709, 0.5919, 0.4294], ["O", 0.9146, 0.3617, 0.8102], ["O", 0.9578, 0.8138, 0.5737], ["Ta", 0.5561, 0.0953, 0.5212], ["N", 0.2945, 0.5848, 0.6481], ["O", 0.2913, 0.6607, 0.8245], ["O", 0.8047, 0.5682, 0.6491], ["N", 0.5419, 0.4677, 0.5726], ["O", 0.8155, 0.2562, 0.2672], ["Hf", 0.6166, 0.6527, 0.4732], ["Hf", 0.472, 0.6898, 0.348], ["O", 0.633, 0.1735, 0.7387], ["O", 0.607, 0.0982, 0.3321], ["O", 0.7166, 0.7969, 0.5378], ["O", 0.5895, 0.9414, 0.5129], ["O", 0.0276, 0.6377, 0.4407], ["O", 0.098, 0.6432, 0.7467], ["O", 0.8906, 0.0145, 0.4412], ["O", 0.8022, 0.7537, 0.7379], ["Ta", 0.1649, 0.3818, 0.6503], ["Hf", 0.2977, 0.0949, 0.4548], ["Hf", 0.1132, 0.5027, 0.7926], ["N", 0.2587, 0.7564, 0.5233], ["N", 0.8984, 0.0866, 0.3311], ["O", 0.5396, 0.9932, 0.2191], ["N", 0.7584, 0.4535, 0.3993], ["O", 0.5039, 0.7869, 0.5985], ["Hf", 0.8895, 0.6724, 0.3894], ["Hf", 0.4505, 0.1448, 0.7869], ["O", 0.4373, 0.2572, 0.8498], ["O", 0.2408, 0.3882, 0.5703], ["O", 0.6429, 0.3795, 0.3007], ["Hf", 0.9187, 0.7899, 0.6555], ["O", 0.7367, 0.2605, 0.5047], ["Ta", 0.585, 0.4451, 0.6489], ["Hf", 0.7024, 0.9406, 0.5913], ["N", 0.0256, 0.3383, 0.4809], ["Ta", 0.6672, 0.5701, 0.7726], ["Ta", 0.1246, 0.9009, 0.3149], ["N", 0.0957, 0.3126, 0.252], ["O", 0.6943, 0.6522, 0.3714], ["N", 0.3293, 0.9328, 0.7971], ["O", 0.2759, 0.1972, 0.7646], ["O", 0.2627, 0.5666, 0.3145], ["O", 0.8565, 0.0421, 0.2193], ["O", 0.9525, 0.8711, 0.3591], ["Hf", 0.1549, 0.6176, 0.3663], ["Ta", 0.2321, 0.1496, 0.6826], ["O", 0.3698, 0.8697, 0.6805], ["O", 0.1143, 0.9342, 0.4901], ["O", 0.4693, 0.4661, 0.4395], ["O", 0.3688, 0.8095, 0.3745], ["O", 0.082, 0.1891, 0.68], ["Hf", 0.5405, 0.0822, 0.6606], ["Ta", 0.4471, 0.8464, 0.8205], ["Hf", 0.3479, 0.2671, 0.5672], ["O", 0.1807, 0.3263, 0.3939], ["N", 0.5828, 0.7781, 0.4224], ["Hf", 0.2148, 0.8458, 0.7278], ["N", 0.2027, 0.1782, 0.3037], ["Hf", 0.7318, 0.9022, 0.7253], ["N", 0.5527, 0.8295, 0.8825], ["Hf", 0.4481, 0.5855, 0.5962], ["O", 0.7442, 0.5542, 0.8328], ["Hf", 0.3119, 0.7755, 0.6053], ["O", 0.2463, 0.2358, 0.4904], ["O", 0.4377, 0.9959, 0.5869], ["O", 0.4401, 0.4791, 0.3235], ["O", 0.5808, 0.2714, 0.6321], ["Hf", 0.9232, 0.9203, 0.5113], ["O", 0.9887, 0.4192, 0.3685], ["N", 0.5881, 0.0841, 0.8417], ["Ta", 0.0076, 0.0906, 0.2688], ["O", 0.4425, 0.1886, 0.5191], ["O", 0.3194, 0.9692, 0.2951], ["O", 0.8235, 0.8988, 0.6473], ["Hf", 0.253, 0.428, 0.4755], ["N", 0.5629, 0.6127, 0.6742], ["Hf", 0.901, 0.2577, 0.5527], ["O", 0.3777, 0.0925, 0.7041], ["Ta", 0.7593, 0.1822, 0.7946], ["N", 0.3572, 0.3389, 0.6567], ["O", 0.2149, 0.9601, 0.3882], ["N", 0.0958, 0.7086, 0.6227], ["N", 0.5291, 0.8092, 0.7582], ["Hf", 0.4165, 0.6124, 0.7252], ["Hf", 0.884, 0.4181, 0.4548], ["Hf", 0.3311, 0.3403, 0.8219], ["O", 0.0309, 0.9296, 0.2536], ["O", 0.1682, 0.3688, 0.8502], ["Hf", 0.5591, 0.4178, 0.3747], ["N", 0.9224, 0.5102, 0.5409], ["O", 0.7049, 0.1319, 0.5884], ["O", 0.9049, 0.0769, 0.5537], ["O", 0.7906, 0.2174, 0.4095], ["Ta", 0.9454, 0.5252, 0.617], ["N", 0.63, 0.845, 0.31], ["O", 0.2262, 0.0891, 0.6077], ["O", 0.1958, 0.4379, 0.7352], ["Hf", 0.702, 0.037, 0.2654], ["Hf", 0.416, 0.7995, 0.4631], ["Hf", 0.7715, 0.3075, 0.3367], ["O", 0.6135, 0.4061, 0.7311], ["O", 0.0915, 0.9218, 0.6992], ["O", 0.6603, 0.9885, 0.6703], ["Ta", 0.4267, 0.0291, 0.3644], ["N", 0.4404, 0.2046, 0.3872], ["N", 0.4723, 0.5241, 0.7902], ["N", 0.9917, 0.3708, 0.6259], ["Ta", 0.2409, 0.3593, 0.319], ["N", 0.8253, 0.0653, 0.7759], ["N", 0.0478, 0.7049, 0.3279], ["H", 0.0155, 0.3354, 0.2535], ["H", 0.4497, 0.9759, 0.2329], ["H", 0.5969, 0.3418, 0.2661], ["H", 0.1463, 0.3499, 0.2154], ["H", 0.6214, 0.9031, 0.9086], ["H", 0.5494, 0.7365, 0.8881], ["H", 0.5819, 0.1075, 0.8819], ["H", 0.098, 0.3136, 0.8773]]}, "definitions": "The barrier for holes is the channel's valence edge less the insulator's, and that for electrons is the insulator's conduction edge less the channel's. By our own rule, the glass's valence edge passes over one filled level for every 20 anions, which in oxides usually puts it 0.2 to 0.7 eV under the highest, and with nitrogen can put it further. Its conduction edge passes over up to as many empty levels that are spread over fewer than ten atoms.", "run_times": ["r²SCAN and HSE06 on the channel in our DFT code, 2 runs (3 to 12 atoms): 8 to 30 s each on 16 vCPUs (AMD EPYC, Intel Xeon).", "melt, quench and vibrations of the glass with PET-MAD, 6 runs (106 atoms): 1,118 to 2,559 s each on 4 vCPUs (AMD EPYC, Intel Xeon).", "r²SCAN relaxation of the glass in our DFT code, 6 runs (106 atoms): 169 to 480 s each on 16 vCPUs (AMD EPYC).", "levels of the glass in our DFT code, once with HSE06 and twice with dielectric-dependent PBE0, 6 runs (106 atoms): 411 to 628 s each on 16 vCPUs (AMD EPYC).", "melt and quench of the film with PET-MAD, 16 runs (126 atoms): 1,849 to 2,715 s each on 4 vCPUs (AMD EPYC).", "relaxation of the sheet on the film with PET-MAD and D3, 16 runs (162 atoms): 341 to 681 s each on 4 vCPUs (AMD EPYC, Intel Xeon).", "r²SCAN+rVV10 relaxation of the stack in our DFT code, 16 runs (162 atoms): 91 to 191 s each on 16 vCPUs (AMD EPYC)."]}